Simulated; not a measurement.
{"series": "MoH2Cp2* + H* → MoH2(Cp)* + CpH* (CpH is cyclopentadiene, C5H6) (Cp is cyclopentadienyl, C5H5), on the clean faces of conductors", "what_changes": "the face", "about": "These values are gathered from the members' own records, and the series may have further members that aren't given here. A pair of members is compared in the methods that have both. The methods disagree on it if two put it in opposite orders, each by more than any stated margin, and it's otherwise too close to tell if one is within that margin. Signs are counted likewise. A percentage is null where the mean size is within the margin. Agreement between methods doesn't show that they're right.", "quantities": [{"quantity": "the reaction's energy, in eV", "methods_and_checks": ["Plane-wave PAW DFT. rev-vdW-DF2 made the structures and vibrations, from starts that learned potentials proposed, and r²SCAN+rVV10, optB88-vdW and RPBE are single points on those structures. optB88-vdW is close kin to rev-vdW-DF2, so their agreement shows little, and RPBE has no dispersion, so it binds large fragments too weakly. A star marks what is adsorbed. Each fragment is alone in its cell on a clean face, where a film that grows is crowded and rough. Energies are electronic, with no zero-point energy unless they say so. Against 9 binding energies of H, O and small molecules on Ru, Rh and Ir, derived from measurements, the mean absolute error was 0.33 eV (29% of the mean size) in rev-vdW-DF2, 0.49 (43%) in r²SCAN+rVV10, 0.33 (29%) in optB88-vdW and 0.29 (25%) in RPBE. In rev-vdW-DF2, all of them were too strong. RPBE's error is mostly that of NH₃ and two alkanes, which it binds too weakly or not at all. In rev-vdW-DF2, 7 differences between them of over 0.2 eV (0.61 on average) were 25% off, and 100% had the right sign. So rev-vdW-DF2 missed our pass mark (0.2 eV and 25%, with differences under 50% off and 85% right in sign). Trends between faces are barely tested. No measured case had a halogen, a precursor or a large ligand, or was on Mo or a compound. In all 26 whole reactions that were checked against tabulated enthalpies (of metal halides, carbonyls and RuO₄), all four methods put the way from the gaseous precursor to the film too far uphill, by a mean 1.6 to 1.9 eV a molecule (47% to 57% of the mean size). Their spread doesn't show this error, and how it's shared among the steps is unknown."], "members": [{"member": "Mo(110)", "note": "MoH2Cp2* has a ring that lies on the slab, and holds its Mo by only one carbon, so it's well on the way to splitting.", "rev-vdW-DF2": 0.37, "r²SCAN+rVV10": 0.35, "optB88-vdW": 0.27, "RPBE": -0.05}, {"member": "Mo(111)", "note": "MoH2Cp2* has a ring that lies on the slab, and holds its Mo by only one carbon, so it's well on the way to splitting.", "rev-vdW-DF2": 0.15, "r²SCAN+rVV10": 0.19, "optB88-vdW": 0.07, "RPBE": -0.34}, {"member": "Mo(321)", "note": "MoH2Cp2* has a ring that lies on the slab, and holds its Mo by only one carbon, so it's well on the way to splitting.", "rev-vdW-DF2": -0.63, "r²SCAN+rVV10": -0.68, "optB88-vdW": -0.46, "RPBE": -0.39}, {"member": "Mo₃Si(110)", "rev-vdW-DF2": -1.61, "r²SCAN+rVV10": -1.67, "optB88-vdW": -1.52, "RPBE": -1.51}, {"member": "Mo₅Si₃(110)", "note": "MoH2Cp2* is taken as it lands from the gas, with no full bond from its Mo to the slab. A form with one may be much lower, and may be the one in which it lands on another face.", "rev-vdW-DF2": -1.83, "r²SCAN+rVV10": -1.92, "optB88-vdW": -1.65, "RPBE": -1.75}, {"member": "hexagonal MoSi₂(10-11)", "note": "MoH2Cp2* is taken as it lands from the gas, with no full bond from its Mo to the slab. A form with one may be much lower, and may be the one in which it lands on another face.", "rev-vdW-DF2": -1.86, "r²SCAN+rVV10": -2.06, "optB88-vdW": -1.66, "RPBE": -1.7}, {"member": "tetragonal MoSi₂(110)", "rev-vdW-DF2": -0.67, "r²SCAN+rVV10": -0.89, "optB88-vdW": -0.53, "RPBE": -0.66}, {"member": "tetragonal MoSi₂(112)", "rev-vdW-DF2": -1.67, "r²SCAN+rVV10": -1.71, "optB88-vdW": -1.49, "RPBE": -1.35}, {"member": "β-Mo₂N(001)", "note": "MoH2Cp2* has a ring that lies on the slab, and holds its Mo by only one carbon, so it's well on the way to splitting.", "rev-vdW-DF2": -0.47, "r²SCAN+rVV10": -0.56, "optB88-vdW": -0.54, "RPBE": -0.76}], "agreement": {"margin": 0.05, "all methods but RPBE": {"on_each_member's_sign": {"agree": 9, "disagree": 0}, "on_each_pair's_order": {"agree": 31, "disagree": 1, "too_close_to_tell": 4}}, "all methods": {"on_each_member's_sign": {"agree": 7, "disagree": 1, "too_close_to_tell": 1}, "on_each_pair's_order": {"agree": 30, "disagree": 3, "too_close_to_tell": 3}}, "r²SCAN+rVV10 against rev-vdW-DF2": {"on_each_member's_sign": {"agree": 9, "disagree": 0}, "on_each_pair's_order": {"agree": 33, "disagree": 0, "too_close_to_tell": 3}, "mean_difference": -0.0811, "mean_absolute_difference_as_percent_of_the_mean_size": 8.7, "mean_absolute_difference_in_changes_between_members_as_percent_of_their_mean_size": 9.4}, "optB88-vdW against rev-vdW-DF2": {"on_each_member's_sign": {"agree": 9, "disagree": 0}, "on_each_pair's_order": {"agree": 31, "disagree": 1, "too_close_to_tell": 4}, "mean_difference": 0.0789, "mean_absolute_difference_as_percent_of_the_mean_size": 13.1, "mean_absolute_difference_in_changes_between_members_as_percent_of_their_mean_size": 14.0}, "RPBE against rev-vdW-DF2": {"on_each_member's_sign": {"agree": 7, "disagree": 1, "too_close_to_tell": 1}, "on_each_pair's_order": {"agree": 30, "disagree": 3, "too_close_to_tell": 3}, "mean_difference": -0.0322, "mean_absolute_difference_as_percent_of_the_mean_size": 22.8, "mean_absolute_difference_in_changes_between_members_as_percent_of_their_mean_size": 34.0}}}, {"quantity": "the barrier, as the rise from the reactants to the highest of them, the top and the products, in eV", "methods_and_checks": ["Plane-wave PAW DFT. rev-vdW-DF2 made the structures and vibrations, from starts that learned potentials proposed, and r²SCAN+rVV10, optB88-vdW and RPBE are single points on those structures. optB88-vdW is close kin to rev-vdW-DF2, so their agreement shows little, and RPBE has no dispersion, so it binds large fragments too weakly. A star marks what is adsorbed. Each fragment is alone in its cell on a clean face, where a film that grows is crowded and rough. Energies are electronic, with no zero-point energy unless they say so. Against 15 barriers of small molecules on Ru, Rh, Ir and NiAl, derived from measurements (three are those of functionals that match molecular beams, one of them RPBE), the mean absolute error was 0.41 eV (46% of the mean size) in rev-vdW-DF2, 0.50 (55%) in r²SCAN+rVV10, 0.35 (39%) in optB88-vdW and 0.16 (18%) in RPBE. On average rev-vdW-DF2 put the 7 from the gas 0.56 eV (77%) too low, the 5 splittings on the surface 0.29 eV (31%) too low and the 3 recombinations 0.28 eV (22%) too high. In rev-vdW-DF2, 29 differences between them of over 0.2 eV (0.87 on average) were 58% off, and 86% had the right sign. So rev-vdW-DF2 missed our pass mark (0.2 eV and 25%, with differences under 50% off and 85% right in sign). RPBE met it. Trends between faces are barely tested. No measured case had a halogen, a precursor or a large ligand, or was on Mo or a silicide. In all 26 whole reactions that were checked against tabulated enthalpies (of metal halides, carbonyls and RuO₄), all four methods put the way from the gaseous precursor to the film too far uphill, by a mean 1.6 to 1.9 eV a molecule (47% to 57% of the mean size). Their spread doesn't show this error, and how it's shared among the steps is unknown."], "members": [{"member": "Mo(110)", "note": "MoH2Cp2* has a ring that lies on the slab, and holds its Mo by only one carbon, so it's well on the way to splitting. ", "rev-vdW-DF2": 1.1, "r²SCAN+rVV10": 1.16, "optB88-vdW": 1.01, "RPBE": 0.86}, {"member": "Mo(111)", "note": "MoH2Cp2* has a ring that lies on the slab, and holds its Mo by only one carbon, so it's well on the way to splitting. ", "rev-vdW-DF2": 1.83, "r²SCAN+rVV10": 1.98, "optB88-vdW": 1.91, "RPBE": 1.82}, {"member": "Mo(321)", "note": "On the lowest proposed path DFT couldn't converge this step's saddle, so the barrier is only an estimate, which may be too high or too low. MoH2Cp2* has a ring that lies on the slab, and holds its Mo by only one carbon, so it's well on the way to splitting.", "r²SCAN+rVV10": 1.79, "optB88-vdW": 1.72, "RPBE": 1.9}, {"member": "Mo₃Si(110)", "rev-vdW-DF2": 0.65, "r²SCAN+rVV10": 0.75, "optB88-vdW": 0.69, "RPBE": 0.8}, {"member": "Mo₅Si₃(110)", "note": "On the lowest proposed path DFT couldn't converge this step's saddle, so the barrier is only an estimate, which may be too high or too low. Further bonds part past its top. MoH2Cp2* is taken as it lands from the gas, with no full bond from its Mo to the slab. A form with one may be much lower, and may be the one in which it lands on another face. ", "r²SCAN+rVV10": 1.35, "optB88-vdW": 1.26, "RPBE": 1.24}, {"member": "hexagonal MoSi₂(10-11)", "note": "MoH2Cp2* is taken as it lands from the gas, with no full bond from its Mo to the slab. A form with one may be much lower, and may be the one in which it lands on another face.", "rev-vdW-DF2": 1.28, "r²SCAN+rVV10": 1.32, "optB88-vdW": 1.39, "RPBE": 1.58}, {"member": "tetragonal MoSi₂(110)", "note": "On the lowest proposed path DFT couldn't converge this step's saddle, so the barrier is only an estimate, which may be too high or too low.", "rev-vdW-DF2": 0.94, "r²SCAN+rVV10": 0.95, "optB88-vdW": 0.93, "RPBE": 0.77}, {"member": "tetragonal MoSi₂(112)", "note": "On the lowest proposed path DFT couldn't converge this step's saddle, so the barrier is only an estimate, which may be too high or too low. Further bonds part past its top. ", "r²SCAN+rVV10": 1.91, "optB88-vdW": 1.74, "RPBE": 1.96}, {"member": "β-Mo₂N(001)", "note": "MoH2Cp2* has a ring that lies on the slab, and holds its Mo by only one carbon, so it's well on the way to splitting. ", "rev-vdW-DF2": 1.49, "r²SCAN+rVV10": 1.49, "optB88-vdW": 1.45, "RPBE": 1.41}]}]}